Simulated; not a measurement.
{"formula": "SrNi4Sn2", "space_group": "I4/mcm", "property": "vacancy", "of": {"defect": "Sn vacancy", "ends_as": "Ni on Sn's site, 4.2 Å from a vacancy of Ni", "charge": 0}, "method": {"name": "r²SCAN supercell, relaxed in a fixed cell", "program": "dft", "known_error": "In 25 pure metals the vacancy's energy was 0.3 eV from the measured one on average and up to 1.1 eV off; no alloy or metallic compound was checked, and of magnetic compounds only two oxides, whose O vacancies were 0.3 and 0.9 eV too high."}, "notes": ["It is in a supercell of 56 atoms that repeats every 11.0 Å.", "In the compound the chemical potential of Sn is at most its element's, and wherever it is lower, the vacancy costs less by as much.", "The values leave out spin–orbit coupling."], "caution": "Some of these results are doubtful; see the notes after them.", "values": {"formation_energy_with_its_atom_put_in_its_element_eV": 2.25, "the_same_with_no_atom_moved_eV": 3.66, "element_as": "grey Sn (space group Fd-3m)", "change_of_net_moment_muB": null}, "structure": {"cell": {"a": 7.839, "c": 7.718}, "sites": [["Sr", "4a", 0, 0, 0.25], ["Ni", "16l", 0.1345, 0.6345, 0.1615], ["Sn", "8h", 0.3392, 0.8392, 0]], "relaxed_in": "r²SCAN", "starting_structure": "a calculated one from the Materials Project"}, "ground_state": {"method": "r²SCAN", "program": "dft", "energy_above_hull_meV_per_atom": 17, "magnetic_order": "none"}, "notes_on_the_results": {"notes": ["Relaxing moves the nearest atoms: 8 Ni by 0.05 to 0.19 Å inwards. One Ni atom moves into the empty site and leaves its own, so the defect is an antisite, 4.2 Å from a vacancy of Ni. The distances that shorten by 0.4 Å or more, to under 3.6 Å, are 1 Ni–Ni from 5.71 to 2.46 Å, 1 Ni–Ni from 6.75 to 2.47 Å, 1 Ni–Ni from 6.02 to 2.51 Å, 2 Ni–Ni from 4.40 to 2.51 Å, 3 Ni–Ni from 2.98 to 2.56 Å, 2 Ni–Sr from 6.82 to 3.46 Å and 2 more, which may include new bonds.", "The vacancy is set against the supercell relaxed without it, which lies 0.05 eV under the undistorted crystal. A learned potential (PET-OMat) gave DFT its first guess, and found no other low minimum by pushing the atoms around this vacancy. The potential also relaxed nearby atoms of other elements into the empty site. Only its lowest result was a further starting structure for DFT, with one Ni moved in from 4.2 Å away, though the nearest Ni lies at 2.6 Å. That led to the lowest form. Its lead over the other forms may include the crystal's own gain. A form with the site still empty could persist behind a barrier, which wasn't calculated. Such a search can miss a still lower form. Also relaxed: the same site from its first guess, 1.27 eV higher (its largest move is Ni's 0.20 Å).", "It came out with a moment of 1.3 μB, which isn't settled, since r²SCAN gives false moments to some non-magnetic metals."]}, "run_times": {"this_property": ["The learned potential PET-OMat, relaxations of a supercell with a vacancy (55 atoms, 1 defect position): 48 s on 16 vCPUs (AMD EPYC).", "r²SCAN relaxation in a fixed cell (55 atoms, 16 k-points, 7 steps): 53 s on 16 vCPUs (AMD EPYC).", "r²SCAN single point, 5 runs: from 11 s (14 atoms, 576 k-points) to 4.0 min (55 atoms, 144 k-points) on 16 vCPUs (AMD EPYC), summing to 7.5 min.", "r²SCAN single point (14 atoms, 4×4×4 k-mesh): 10 s on 4 vCPUs (AMD EPYC).", "r²SCAN relaxation in a fixed cell, 2 runs (16 k-points, 5 steps): 4.0 min (56 atoms) and 4.6 min (55 atoms) on 4 vCPUs (Intel Xeon).", "r²SCAN relaxation in a fixed cell (55 atoms, 16 k-points, spin-polarised, 4 steps): 2.2 min on 16 vCPUs (Intel Xeon).", "r²SCAN single point, 4 runs (55 atoms, 16 k-points, spin-polarised): 6.6 to 21 min each on 4 vCPUs (Intel Xeon), summing to 58 min.", "r²SCAN single point, 2 runs (144 k-points): 8.4 min (56 atoms) and 9.1 min (55 atoms, spin-polarised) on 16 vCPUs (Intel Xeon).", "Together these used 12 vCPU-hours.", "Its runs, timed or not, include those on the perfect crystal, but not any shared ones behind its element's energy.", "Besides those, the learned potential PET-OMat, relaxations with an atom of another element moved into the empty site: 11 min on 16 vCPUs (AMD EPYC), for 64 vacancies at once."]}}